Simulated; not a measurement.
{"formula": "BaMgNiF7", "space_group": "P2_1/c", "property": "refractive index and optical absorption", "method": {"name": "r²SCAN+U by independent particles, moved to HSE06's gap, without excitons, local fields, phonons or spin–orbit coupling", "program": "dft", "known_error": "We have no test on magnets, and in our tests on 54 other crystals with direct gaps over 1.2 eV, it missed the refractive index measured below the gap by 3% on average."}, "notes": ["The onsets share the error of HSE06's gap. In our tests on 44 magnetic insulators of 3d metals, HSE06 missed the measured gap, mostly an edge of absorption, by 0.7 eV on average, and was usually too wide.", "Coordinates of k are in the reciprocal axes of the conventional cell.", "The remaining notes are on the crystal's structure and ground state.", "In our tests on five chlorides and bromides, the gap in r²SCAN with a U was up to 1.5 eV too narrow. We have tested no fluoride, whose gap may be several eV too narrow.", "r²SCAN+U can choose the wrong magnetic order, or give one to a crystal that really has none."], "caution": "Some of these results are doubtful; see the notes after them.", "structure": {"cell": {"a": 5.55, "b": 9.739, "c": 9.33, "beta": 93.25}, "sites": [["Ba", "4e", 0.2339, 0.1854, 0.4964], ["Mg", "4e", 0.1973, 0.6007, 0.3108], ["Ni", "4e", 0.3062, 0.6159, 0.6886], ["F", "4e", 0.0284, 0.7172, 0.7568], ["F", "4e", 0.1277, 0.5423, 0.1203], ["F", "4e", 0.1289, 0.0431, 0.1334], ["F", "4e", 0.2426, 0.6879, 0.5118], ["F", "4e", 0.3759, 0.549, 0.8612], ["F", "4e", 0.3884, 0.0555, 0.8746], ["F", "4e", 0.4752, 0.7193, 0.2516]], "relaxed_in": "r²SCAN+U (U = 2.4 eV on Ni)", "starting_structure": "a calculated one from the Materials Project"}, "values": {"refractive_index_at_long_wavelengths": 1.59, "electronic_permittivity": 2.52, "refractive_index_at_589_nm": 1.62, "refractive_index_at_589_nm_by_polarisation": {"at 11° from a": 1.57, "along b": 1.61, "at 15° from c": 1.67}, "birefringence_at_long_wavelengths": 0.083, "birefringence_at_589_nm": 0.095, "abbe_number": 27, "onset_of_direct_absorption_at_1_per_μm_eV": 3.19, "onset_above_band_gap_eV": 0.08, "onset_of_direct_absorption_at_10_per_μm_eV": 4.96, "direct_absorption_at_589_nm_per_μm": 0, "efficiency_of_an_ideal_solar_cell_0.5_μm_thick_by_direct_absorption_percent": 2.4}, "ground_state": {"method": "r²SCAN+U", "program": "dft", "energy_above_hull_meV_per_atom": 26, "magnetic_order": "ferromagnetic", "kind_of_order_is_decided_in_this_method": false}, "notes_on_the_results": {"notes": ["Every transition is moved up by 1.82 eV, which makes the least direct gap 3.11 eV, as in HSE06. That is also its band gap.", "The transition across r²SCAN+U's least direct gap, at the zone-boundary point k = (0.5, 0, 0), is forbidden or nearly so: its Kane energy 2|p|²/m is under 0.01 eV. No transition at that point up to 3.0 eV higher has a mean Kane energy of 1 eV.", "Some polarisation reaches 1 per μm at 3.15 eV, and each has done so by 3.67 eV. But they don't all reach it at once until 3.95 eV.", "Up to 10 eV, the mean ε₂, smoothed by 0.1 eV, has peaks of 0.96 at 5.2 eV, 2.5 at 6.7 eV and 1.2 at 8.3 eV.", "Sunlight (AM1.5G) offers 1.3 mA/cm² above the band gap of 3.11 eV, of which a film 500 nm thick on a mirror, with no reflection at its front, absorbs 0.9. With only the radiative loss of a perfect absorber with that gap, a film's efficiency would be 2.4%. That is as uncertain as the absorption near the edge.", "The shift exceeds the gap that it corrects, so the strength of the absorption near the edge is uncertain. Where that absorption is strong, the index is uncertain too, even at long wavelengths. In a magnet one shift for all transitions is crude, and those within an ion's own shell, which colour many such crystals, are missing.", "The remaining notes are on the crystal's structure and ground state.", "The magnetic order is undecided, since the lowest states are too close to rank with confidence.", "The gap depends on the order: in r²SCAN+U and on the same k-points, another state, with opposed spins and no net moment, has a gap that is 0.09 eV wider."]}, "run_times": {"this_property": ["HSE06 single point with band energies (40 atoms, 16 k-points, bands at 4 k-points, spin-polarised): 84 s on 32 vCPUs (AMD EPYC).", "r²SCAN+U single point with independent-particle optics (40 atoms, 84 k-points, 328 bands, k·p interpolation between the k-points, spin-polarised): 4.0 min on 16 vCPUs (AMD EPYC).", "r²SCAN+U single point with independent-particle optics (40 atoms, 84 k-points, 1 k-point for the optics, 90 empty bands, spin-polarised): 3.0 min on 16 vCPUs (AMD EPYC).", "Together these used 2.6 vCPU-hours."]}}